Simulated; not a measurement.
{"formula": "CaCu4In8", "space_group": "I4/mmm", "property": "relaxed structure and formation energy", "method": {"name": "r²SCAN", "program": "dft", "known_error": "On alloys and other crystals with few anions or none in our tests, it missed measured formation enthalpies by 0.05 eV per atom and volumes by 1.5% on average. Its competing phases and elements may have used any of our builds. Put on one zero, their energies agreed within 0.13 meV per atom in nine of ten, but about one magnetic run in fifty ended in another state."}, "notes": ["A learned potential took the relaxation's first steps, and DFT finished it. No distortion of lower symmetry was looked for, except any that an order of spins or orbitals brings, so the crystal may be unstable against one.", "The hull is built from a list of measured and predicted phases of these elements, in the same method. Most of those were relaxed by a learned potential and then loosely by DFT, which in a few left the potential's cell as it was.", "In our tests the cohesive energies of 22 transition metals missed by 0.4 eV per atom on average, and a compound carries its elements' errors in proportion.", "The states at the Fermi level are averaged over about 0.1 eV.", "A label such as In1 counts that element's sites, in the structure's order.", "The formation energy is relative to fcc Ca, fcc Cu and tetragonal In.", "Our list of phases has no other structure of this formula, so none was compared."], "structure": {"cell": {"a": 9.611, "c": 5.648}, "sites": [["Ca", "2a", 0, 0, 0], ["Cu", "8f", 0.25, 0.25, 0.25], ["In", "8i", 0.3377, 0, 0], ["In", "8j", 0.2809, 0.5, 0]], "relaxed_in": "r²SCAN", "before_relaxation": {"source": "a guess, made by putting other elements into another crystal's structure, and relaxing or resizing it with learned potentials", "space_group": "I4/mmm", "cell": {"a": 9.612, "c": 5.577}, "sites": [["Ca", "2a", 0, 0, 0], ["Cu", "8f", 0.25, 0.25, 0.25], ["In", "8i", 0.3384, 0, 0], ["In", "8j", 0.2819, 0.5, 0]]}}, "values": {"formation_energy_eV_per_atom": -0.094, "energy_above_hull_meV_per_atom": 98, "cohesive_energy_eV_per_atom": 2.93, "band_gap_eV": 0.0, "states_at_fermi_level_per_eV_per_atom": 0.31, "unenhanced_sommerfeld_coefficient_mJ_per_K2_per_mol_of_atoms": 0.73, "density_g_per_cm3": 7.72, "volume_Å3_per_atom": 20.07, "magnetic_order": "none", "dimensions_of_bonding": 3, "is_polar": false, "nearest_neighbours_Å": {"Cu–In": 2.8, "Ca–In": 3.25}, "neighbours": {"Ca": "12 In (4 at 3.25 and 8 at 3.52 Å) and 8 Cu at 3.68 Å", "Cu": "8 In (4 at 2.80 and 4 at 2.91 Å), 2 Cu at 2.82 Å and 2 Ca at 3.68 Å [icosahedron]", "In1": "4 Cu at 2.91 Å, 9 In (2 at 3.05, 3 at 3.12 and 4 at 3.58 Å) and 1 Ca at 3.25 Å", "In2": "4 Cu at 2.80 Å, 6 In (2 at 2.98, 2 at 3.05 and 2 at 3.12 Å) and 2 Ca at 3.52 Å [distorted icosahedron]"}, "lowest_mixture_of_other_formulas": [{"formula": "CuIn2", "space_group": "Fm-3m", "share_of_atoms": 0.462, "formation_energy_eV_per_atom": -0.078, "structure_is_by_analogy": true}, {"formula": "CuIn", "space_group": "P6/mmm", "share_of_atoms": 0.308, "formation_energy_eV_per_atom": -0.061, "structure_is_from": "Alexandria"}, {"formula": "CaIn2", "space_group": "P6_3/mmc", "share_of_atoms": 0.231, "formation_energy_eV_per_atom": -0.594, "structure_is_from": "the Materials Project"}], "energy_above_that_mixture_meV_per_atom": 98}, "notes_on_the_results": {"notes": ["The relaxed crystal is itself among the listed phases, one built by analogy with a form of CaCu₄Al₈.", "No lower state came from starting with parallel spins."]}, "run_times": {"relaxation_and_ground_state": ["The learned potential PET-MAD, first guess at the structure, which DFT may not use (13 atoms): 8 s on 4 vCPUs (AMD EPYC).", "r²SCAN single point, 5 runs (13 atoms): from 11 s (160 k-points, light settings) to 73 s (360 k-points) on 4 vCPUs (Intel Xeon), summing to 3.1 min.", "r²SCAN relaxation, 2 runs (13 atoms): 14 s (160 k-points, 4 steps) and 20 s (360 k-points, 5 steps) on 16 vCPUs (Intel Xeon).", "r²SCAN single point with band energies (13 atoms, 160 k-points, bands at 84 k-points): 23 s on 16 vCPUs (Intel Xeon).", "Together these used 28 vCPU-minutes."]}}